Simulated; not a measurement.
{"material": "an amorphous solid of 12.0% As, 33.0% Ge, 55.0% Se by atoms", "nominal_atomic_percent": {"As": 12.0, "Ge": 33.0, "Se": 55.0}, "how_its_cells_were_made": "A learned potential (a NEP) cooled 6 melts of about 100 atoms (starting temperature 1200 K) at 0.7 K/ps, under 0.3 GPa, and another, PET-MAD, annealed them. VASP, in r²SCAN+rVV10 without spin, then relaxed each glass's atoms and volume at 0 K. The melts were cooled under a load, which was chosen to bring six trial glasses near their measured densities. So fast a quench leaves more disorder than a real glass has, and the composition may really crystallise or unmix.", "cells": 6, "density": {"method": "The volume that VASP's r²SCAN+rVV10 gave after the learned potential's quench.", "known_error": "It was about 4% under the measured density in 32 chalcogenide glasses and films.", "g_per_cm3": 4.44}, "thermal_conductivity": {"method": "Calculated by the harmonic theory of Allen and Feldman, in r²SCAN+rVV10 without spin, by our plane-wave PAW DFT code. That relaxed each cell's atoms again at its volume, to 0.003 eV/Å, and found its force constants by perturbation theory, at 300 eV and Γ. They were interpolated to 4×4×4 wavevectors, with the long-ranged forces of the Born charges. A mode's diffusivity sums its couplings to the others by the heat flux, and we gave that sum's delta function a Gaussian's standard deviation of 0.41 to 0.43 meV, which is four spacings of the lower half of the modes. The modes have Bose–Einstein statistics, and the structure is frozen at every temperature. Anharmonicity, the long free paths of sound waves, any electrons' heat and a film's interfaces are left out.", "known_error": "It usually reads low, and it failed its check on changes. For about 35 chalcogenide glasses and films at room temperature, it gave a median of about 0.75 of the measured value, and 0.6 to 1.15 for eight in ten. Most bulk selenides read about 0.7, as did Ge₂Sb₂Te₅, the best-measured film, while one laboratory's films and two Te-rich glasses mostly read high. It followed the changes among bulk Ge–Ga–Se glasses, but among like tellurides it did worse than assuming none. Other temperatures are unchecked, and many such glasses soften or crystallise below 600 K.", "numerical_tests": "In tests on about ten chalcogenide cells, another k-point moved the value at 300 K by up to 4%, and the recommended 500 eV by about 1% at most. Leaving out the Born charges' forces lowered it by 2 to 6%. VASP's force constants, with our own sum, gave 7% more in one cell. Twice the atoms moved GeSe₂'s by −1 ± 3%.", "cautions": ["Some of these results are doubtful; see the notes after them."], "at_300_k_w_per_m_k": 0.166, "its_standard_error_over_the_cells": 0.006, "by_cell_at_300_k_w_per_m_k": {"1": 0.184, "2": 0.166, "3": 0.145, "4": 0.174, "5": 0.178, "6": 0.151}, "thermal_diffusivity_at_300_k_mm2_per_s": 0.121, "by_temperature_w_per_m_k": {"100 K": 0.147, "150 K": 0.158, "200 K": 0.163, "250 K": 0.165, "300 K": 0.166, "400 K": 0.168, "500 K": 0.169, "600 K": 0.169}, "notes_on_the_results": {"cautions": ["In cell 5, some interpolated modes away from Γ are imaginary, and are left out."]}}, "minimum_thermal_conductivity": {"method": "Cahill and Pohl's formula, for comparison, with the speeds of sound from Voigt's averages of VASP's r²SCAN+rVV10 elastic constants. For those a learned potential proposed how the ions follow a strain.", "known_error": "It reads high. For about 35 chalcogenides, the value at 300 K was a median 1.3 times the measured one, and 1.1 to 2.1 for eight in ten. Such cells' Young's moduli average about 14% under the measured ones, so the speeds are probably a little low.", "longitudinal_and_transverse_speeds_km_per_s": [2.44, 1.35], "at_300_k_w_per_m_k": 0.3, "at_high_temperature_w_per_m_k": 0.31}, "thermodynamics": {"method": "Our harmonic sums over the same r²SCAN+rVV10 modes of our DFT code, at constant volume.", "known_error": "They weren't checked against measurements. They leave out anharmonicity, expansion, the glass transition and the configurational entropy.", "heat_capacity_j_per_g_k": {"100 K": 0.221, "150 K": 0.267, "200 K": 0.289, "250 K": 0.302, "300 K": 0.309, "400 K": 0.316, "500 K": 0.32, "600 K": 0.322}, "vibrational_entropy_at_300_k_j_per_k_and_mole_of_atoms": 39.6, "zero_point_energy_mev_per_atom": 27.9}, "vibrations": {"method": "Our sums over the same harmonic r²SCAN+rVV10 modes and Allen–Feldman diffusivities of our DFT code, with the cells pooled. A participation ratio is 1 where all atoms share a mode's energy equally.", "known_error": "They weren't checked against measurements. In four cells of various glasses, VASP's wavenumbers agreed within about 5 cm⁻¹ (root mean square). So small a cell describes the lowest band poorly, and overstates a localised mode's participation ratio.", "columns": ["per cent of the modes", "their mean diffusivity in mm²/s", "per cent of the conductivity at 300 K", "their mean participation ratio at Γ", "per cent of the infrared intensity at Γ, by the Born charges of every cell"], "by_wavenumber_per_cm": {"0 to 20": [1.8, 0.572, 9.1, 0.32, 0.1], "20 to 40": [7.1, 0.32, 19.6, 0.47, 0.9], "40 to 60": [9.4, 0.237, 19.2, 0.47, 1.5], "60 to 80": [10.7, 0.189, 17.4, 0.46, 2.4], "80 to 100": [10.6, 0.144, 13.1, 0.48, 3.7], "100 to 120": [8.2, 0.104, 7.3, 0.42, 3.6], "120 to 140": [5.5, 0.067, 3.1, 0.3, 3.3], "140 to 160": [3.2, 0.034, 0.9, 0.17, 4.6], "160 to 180": [3.4, 0.026, 0.7, 0.14, 5.4], "180 to 200": [6.1, 0.032, 1.6, 0.17, 9.3], "200 to 220": [5.1, 0.027, 1.1, 0.14, 8.8], "220 to 240": [6.1, 0.022, 1.0, 0.13, 12.0], "240 to 260": [7.0, 0.038, 2.1, 0.17, 17.5], "260 to 280": [6.7, 0.04, 2.1, 0.17, 12.3], "280 to 300": [5.4, 0.03, 1.2, 0.13, 8.3], "300 to 320": [3.4, 0.022, 0.6, 0.09, 5.6], "320 to 340": [0.3, 0.004, 0.0, 0.04, 0.7]}}, "dielectric_response": {"method": "Perturbation theory in r²SCAN+rVV10 by our DFT code, on one shifted k-point, with the ions' part from the harmonic modes at Γ. One soft mode can dominate that part in a cell, so these are medians over every cell.", "known_error": "These weren't checked against measurements, and defect levels in a quenched cell's gap can inflate them. In 99 chalcogenide cells the electronic constant was a median 6% above that of a method in VASP, and the static one 9%. In cells 1, 2 and 5, the program warned that the k-points may be too few for this response.", "electronic_dielectric_constant": 8.31, "static_dielectric_constant": 13.3, "mean_born_charges_e": {"As": 0.62, "Ge": 2.25, "Se": -1.48}}, "run_times": ["melt and quench on a learned NEP in LAMMPS, and an anneal on PET-MAD-S 1.6, 6 runs (100 atoms): 1,051 to 1,108 s each on 4 vCPUs (AMD EPYC).", "r²SCAN+rVV10 relaxation, perturbation theory with a field and Allen–Feldman sums in our DFT code, 6 runs (100 atoms): 948 to 1,147 s each on 16 vCPUs (AMD EPYC)."]}